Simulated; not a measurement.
{"what": "Modifying a surface, as before an etch: added HCl, on bare monoclinic HfO₂(-111)", "coverage": "7 HCl molecules in the cell, which is 5.3 per nm², or 7/3 for each (1×1) cell of the unreconstructed face", "series": "The coverage changes, through 1, 2, 4, 7, 9 and 14 in the cell.", "method": "Plane-wave PAW DFT in our DFT code, with a smooth cutoff centred on 570 eV, a Γ-centred 2×2 mesh, a dipole correction, and Gaussian smearing of 0.02 eV, extrapolated to zero. Slabs and gases were relaxed in r²SCAN+rVV10. RPBE, rev-vdW-DF2 and HSE06 are single points on the r²SCAN+rVV10 structures and lattice, and of those only rev-vdW-DF2 has dispersion. The cell keeps the untreated lattice, so a modified layer can be strained. Energies have no zero-point, thermal or spin–orbit terms, and none is a barrier. Each slab's energy had a search for lower electronic states, spin-polarised ones included (a lighter one in HSE06). Each gas is the lowest of a few shapes, in each functional's own lowest spin, which needn't be the measured ground state.", "starting_surface": "Hf₃₆O₇₂, over 131.0 Å². The slab was cut from the bulk crystal, with 3 trilayers, of which the lowest is held. Its back is bare and relaxed.", "search": "Basin hopping with short anneals, on the learned potentials PET-MAD-XS and PET-MAD-S (1.6), which have no spin, tried 14,143 structures, with the added atoms on the surface, in its bonds and beneath it. From the lowest, 200 more were tried on another learned potential. The lowest structures on like materials and with other added elements were also tried here, first on a learned potential. The structure shown was missed by this coverage's own search, and made from the lowest with another element in the added one's place. The surface's own atoms could move, but none was added or lost. A structure didn't count if a molecule had come off (but for a hydride that hydrogen bonds hold), if two like added atoms had bonded, if one lay among the held atoms, or if it stood over 6 Å above the starting top. DFT calculated 21 of them and relaxed 16, with PET-MAD-S choosing the optimiser's steps. The lowest in this cell needn't be the real surface's form, nor one that it can reach.", "known_errors": "This surface's values haven't been checked against measurements. On elemental metals, r²SCAN+rVV10 overbound 14 measured adatoms by a mean 12% of their bonds (0.41 eV), and RPBE erred by 5%. Against nine measured enthalpies of reactions among main-group gases, the bare electronic energies were off by a mean 2% (0.16 eV) in r²SCAN+rVV10, 8% in RPBE, 5% in rev-vdW-DF2 and 2% in HSE06. Against four of tungsten's fluorides, which also lack spin–orbit coupling, r²SCAN+rVV10 overbound by a mean 7% (0.9 eV). Removal energies haven't been checked against measurements, and aren't etch rates. They can jump by several eV between coverages, with how well the hole heals. Of about 1,600 whose remaining atoms another calculation also reached, a fifth were over 10% lower with the rest in its lowest known form. RPBE's removal energies can be far below the others'. In one test each on Si, TiN and HfO₂, relaxing the slabs in RPBE at its own volume raised them by 1, 5 and 19% (up to 0.65 eV), which closed under a fifth of that difference. A second search, twice as hard and from another seed, ended over 0.05 eV a cell above or below the first in 3 of 78 plain overlayers, and in 33 of 76 rebuilt layers. Those 33 differed by a median 3% of the mean reaction energy (0.04 eV), and four by over 10%. On the same structures and one k-point, VASP differed from our DFT code by a mean 0.7% in both 173 reaction energies (0.01 eV) and 100 removal energies (0.03 eV). Lower structures can still have been missed. A rebuilt layer's shift of levels depends on the structure that its search ended in, which all the methods share. In 76 such layers a second search moved it by a mean 22% (0.24 eV) in r²SCAN+rVV10, and by up to 2 eV, with a change of sign. It moved 78 plain overlayers' shifts by a mean 4%, and seven of those by 0.05 to 0.5 eV.", "lowest_structure_in_r²SCAN+rVV10": "Back bonds broken in the cell: 6. Added atoms that lie beneath a neighbour, other than H on N, O or a halogen: 0. Still whole: 0 of the 7 HCl. New bonds among the surface's own atoms: 3 Hf–O. Formed, and still on the surface: 3 H₂O (3 bonded to an atom of the surface).", "reaction_energies_eV (negative is downhill)": [{"reaction": "HCl(g) → HCl(surface, split or whole)", "mean_from_the_starting_surface": {"r²SCAN+rVV10": -1.75, "RPBE": -0.89, "rev-vdW-DF2": -1.52, "HSE06": -1.42}, "methods_on_its_sign": "they agree", "mean_from_4_to_7_in_the_cell": {"r²SCAN+rVV10": -1.38, "RPBE": -0.61, "rev-vdW-DF2": -1.19, "HSE06": -1.07}}], "taking_off_an_atom": {"about": "The energy to take one atom of the surface into the gas, alone or with ligands from within 5 Å. PET-MAD-S ranked up to 12 unlike atoms that have enough within that reach, mostly with only their own and the nearest others, and DFT relaxed what the easiest of those left behind. That had no further search, so each value is an upper bound on its reaction's energy in this cell. A lone atom was taken from a modified site. Bonds and moves are net changes, since a like atom can drop into the hole. Only these products were tried.", "from_this_surface": [{"leaves_as": "HfCl₄(g)", "its_unpaired_electrons_in_r²SCAN+rVV10": 0, "energy_eV": {"r²SCAN+rVV10": 6.97, "RPBE": 2.98, "rev-vdW-DF2": 6.0, "HSE06": 5.33}, "methods_on_the_sign": "they agree", "bonds_cut": {"Hf–O": 7, "Hf–Cl": 6}, "net_bonds_gained_by_the_rest": {"Hf–O": 2}, "its_ligands": "It had none of its 4 ligands, and took 4 from other atoms.", "atoms_tried": 8, "largest_move_of_the_rest_Å": 4.33, "with_the_rest_in_its_lowest_known_form": {"about": "Another calculation reached a lower structure of the remaining atoms, by taking HfCl₄ off the surface with added HCl (7 in the cell), in another structure of that surface. Getting there from this one may take several hops, which weren't calculated.", "energy_eV": {"r²SCAN+rVV10": 6.08, "RPBE": 2.32, "rev-vdW-DF2": 5.2, "HSE06": 4.45}}}, {"leaves_as": "H₂O(g)", "its_unpaired_electrons_in_r²SCAN+rVV10": 0, "energy_eV": {"r²SCAN+rVV10": 1.48, "RPBE": 0.83, "rev-vdW-DF2": 1.34, "HSE06": 1.22}, "methods_on_the_sign": "they agree", "bonds_cut": {"Hf–O": 1}, "net_bonds_gained_by_the_rest": {"Hf–Cl": 1}, "its_ligands": "It had 2 of its 2 ligands already.", "atoms_tried": 12, "largest_move_of_the_rest_Å": 1.77}]}, "the_modified_layer": {"about": "All in r²SCAN+rVV10, as means over each group. For the surface's own atoms, two numbers are the values before and after the modification. Bonds are judged by distance. A back bond joins two of the starting surface's atoms, other than H and terminal groups, and counts as broken once it's 25% longer or another atom has gone into it. ICOHP (more negative for a stronger covalent bond, and not a bond energy) and the bond order ICOBI come from our DFT code's own, still provisional projection, and compare only between bonds of the same elements. Bader's charges are left out where their basins are in doubt. Löwdin's depend on the projection, and show only trends.", "added_atoms": [{"atoms": "4 Cl, bonded to 1 Hf", "height_over_those_Å": 2.46, "Bader_charge_e": -0.7, "Löwdin_charge_e": -0.41, "Cl–Hf": {"length_Å": 2.542, "range_Å": [2.51, 2.59], "ICOHP_eV": -3.87, "ICOBI": 0.6}}, {"atoms": "3 Cl, bonded to 2 Hf", "height_over_those_Å": 1.88, "Bader_charge_e": -0.68, "Löwdin_charge_e": -0.27, "Cl–Hf": {"length_Å": 2.577, "range_Å": [2.49, 2.66], "ICOHP_eV": -3.44, "ICOBI": 0.51}}, {"atoms": "7 H, bonded to 1 O", "height_over_those_Å": 0.42, "Bader_charge_e": 0.63, "Löwdin_charge_e": 0.4, "H–O": {"length_Å": 0.982, "ICOHP_eV": -8.81, "ICOBI": 0.72}}], "lowest_and_highest_added_atom_over_the_starting_top_Å": [0.38, 1.66], "mean_distance_to_the_nearest_like_added_atom_Å": {"Cl": 3.54, "H": 1.89}, "the_surface's_atoms": [{"atoms": "8 Hf, bonded to 1 Cl of the added atoms", "rise_Å": -0.06, "Bader_charge_e": [2.69, 2.68], "change_of_Löwdin_charge_e": -0.08, "back_bonds_an_atom": {"before": 6.4, "kept": 5.8, "broken": 0.6}, "kept_back_bonds": {"to": "O", "length_Å": [2.161, 2.125], "ICOHP_eV": [-4.33, -4.59], "ICOBI": [0.531, 0.55]}}, {"atoms": "1 Hf, bonded to 2 Cl of the added atoms", "rise_Å": 0.07, "Bader_charge_e": [2.69, 2.69], "change_of_Löwdin_charge_e": -0.12, "back_bonds_an_atom": {"before": 6.0, "kept": 5.0, "broken": 1.0}, "kept_back_bonds": {"to": "O", "length_Å": [2.17, 2.119], "ICOHP_eV": [-4.33, -4.67], "ICOBI": [0.541, 0.567]}}, {"atoms": "1 O, bonded to 1 H of the added atoms", "rise_Å": -0.04, "Bader_charge_e": [-1.39, -1.35], "change_of_Löwdin_charge_e": 0.07, "back_bonds_an_atom": {"before": 3.0, "kept": 3.0}, "kept_back_bonds": {"to": "Hf", "length_Å": [2.196, 2.281], "ICOHP_eV": [-4.36, -3.11], "ICOBI": [0.577, 0.358]}}, {"atoms": "3 O, bonded to 2 H of the added atoms", "rise_Å": 0.99, "Bader_charge_e": [-1.25, -1.24], "change_of_Löwdin_charge_e": 0.02, "back_bonds_an_atom": {"before": 2.0, "kept": 0.0, "broken": 2.0, "new": {"Hf": 1.0}}}], "broken_back_bonds_in_the_cell": 6}, "levels_eV": {"about": "The edges are the highest filled and lowest empty levels on the mesh, from the vacuum over the top face. The whole slab's are often states of its untreated back, so the upper half's take only levels with a third or more of their weight above about the starting slab's middle, and can jump by 1 eV or more as a level crosses that share. They are a thin slab's, which may be surface states, and aren't the bulk's ionisation energy or electron affinity.", "edges": {"r²SCAN+rVV10": {"before": {"whole_slab": [-6.84, -2.36], "upper_half": [-6.84, -2.36]}, "after": {"whole_slab": [-7.67, -3.33], "upper_half": [-7.74, -3.33]}}, "HSE06": {"before": {"whole_slab": [-7.53, -1.91], "upper_half": [-7.53, -1.91]}, "after": {"whole_slab": [-8.36, -2.93], "upper_half": [-8.36, -2.93]}}}, "rise_of_the_vacuum_level_over_the_held_atoms'_potential": {"r²SCAN+rVV10": 0.82, "RPBE": 0.86, "rev-vdW-DF2": 0.73, "HSE06": 0.87}}, "other_structures": {"others_that_r²SCAN+rVV10_relaxed_to_within_0.01_to_0.2_eV_a_cell": 0, "some_with_other_sites_or_bonds (which needn't be the next lowest)": [{"r²SCAN+rVV10_energy_above_this_one_eV_a_cell": 0.24, "added_atoms": "7 H bonded to 1 O; 4 Cl bonded to 2 Hf; 3 Cl bonded to 1 Hf. Broken bonds of the surface's own: 5. New ones: 2."}, {"r²SCAN+rVV10_energy_above_this_one_eV_a_cell": 0.53, "added_atoms": "7 H bonded to 1 O; 4 Cl bonded to 1 Hf; 3 Cl bonded to 2 Hf. Broken bonds of the surface's own: 5. New ones: 2."}, {"r²SCAN+rVV10_energy_above_this_one_eV_a_cell": 1.15, "added_atoms": "7 H bonded to 1 O; 5 Cl bonded to 1 Hf; 2 Cl bonded to 2 Hf. Broken bonds of the surface's own: 0."}]}, "structure": {"about": "Relaxed in r²SCAN+rVV10, in Cartesian Å, and without its 63 deepest atoms.", "cell": [[11.87, 0.0, 0.0], [-4.945, 11.033, 0.0], [0.0, 0.0, 28.0]], "added": ["Cl 4.25 7.36 12.43", "H 5.01 9.72 12.22", "Cl -0.84 6.95 12.21", "H 6.30 10.60 12.15", "H 4.94 4.42 12.10", "H 2.61 6.23 12.06", "H 5.88 3.17 12.04", "H 1.02 6.10 11.96", "Cl -3.45 10.12 11.88", "Cl 7.84 2.65 11.85", "Cl 1.10 10.01 11.39", "Cl 0.41 2.56 11.37", "Cl 6.93 6.23 11.33", "H -1.45 8.84 11.15"], "others": ["O 5.37 10.55 11.86", "O 4.97 3.49 11.83", "O 1.87 5.77 11.59", "O 3.26 1.69 10.23", "O -1.50 8.99 10.19", "O -2.34 5.25 10.17", "O 3.88 9.06 10.15", "O 4.01 5.31 10.04", "Hf 4.94 7.25 9.94", "O 9.67 1.60 9.91", "Hf -0.58 11.01 9.79", "O 6.33 8.79 9.78", "Hf -1.30 3.49 9.77", "O 5.69 1.48 9.75", "Hf -1.08 6.81 9.68", "O 0.08 5.07 9.67", "Hf 4.48 3.31 9.65", "Hf 5.12 10.64 9.62", "Hf -3.67 9.37 9.48", "O 0.89 7.49 9.47", "Hf 7.62 2.03 9.43", "Hf 2.01 5.67 9.42", "O 0.19 0.16 9.34", "O 6.47 3.85 9.32", "Hf 1.51 1.70 9.15", "Hf 7.76 5.38 9.14", "Hf 2.14 9.06 9.13", "O -3.11 7.41 8.91", "O 2.42 3.68 8.85", "O 7.98 0.03 8.84", "O -2.34 10.90 8.63", "O 3.24 7.25 8.61", "O 8.84 3.56 8.56", "O 6.06 6.43 8.38", "O 0.43 10.10 8.34", "O -0.18 2.74 8.31", "O 4.48 2.87 7.62", "O -1.10 6.56 7.62", "O 5.13 10.23 7.61", "O -3.98 9.28 7.29", "O 1.64 5.61 7.25", "O 7.23 1.93 7.24", "O 1.80 1.81 7.05", "O 2.42 9.18 7.04", "O 8.06 5.53 7.04"]}, "run_times": ["r²SCAN+rVV10 relaxation of the starting surface in our DFT code, with other functionals' single points (108 atoms): 774 s on 16 vCPUs (AMD EPYC).", "r²SCAN+rVV10 relaxations of a gas in our DFT code, with other functionals' single points, 3 runs (2 to 5 atoms): 191 to 800 s each on 8 vCPUs (AMD EPYC).", "relaxations with the treatment undone, on the learned potential PET-MAD-S (1.6): 44 s on 16 vCPUs (AMD EPYC 9755).", "HSE06 single points in our DFT code, from r²SCAN+rVV10's states (108 atoms): 64 s on one H200.", "basin hopping on the learned potentials PET-MAD-XS and PET-MAD-S (1.6), 2 runs (122 atoms): 3,055 to 4,932 s each on 16 vCPUs (AMD EPYC, Intel Xeon).", "random changes to structures, with no calculation: 6 s on 4 vCPUs (AMD EPYC).", "relaxations with a learned potential, and not DFT, 5 runs (122 atoms): 2 to 35 s each on one shared H100.", "r²SCAN+rVV10 relaxations of a coverage's candidates in our DFT code, with other functionals' single points, 2 runs (122 atoms): 1,597 to 5,697 s each on 16 vCPUs (Intel Xeon, Intel Xeon 6975P-C).", "r²SCAN+rVV10 relaxations of the surfaces that products leave behind, in our DFT code, with other functionals' single points (119 atoms): 5,008 s on 16 vCPUs (AMD EPYC 9755).", "HSE06 single points in our DFT code, from r²SCAN+rVV10's states (122 atoms): 157 s on one H100."]}